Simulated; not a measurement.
{"formula": "Mg6Rh5Sn", "space_group": "Immm", "property": "Bader charges", "method": {"name": "r²SCAN, with Bader's analysis of the density", "program": "our DFT code", "known_error": "In our tests on over 100 crystals, our DFT code's and VASP's mean charges of an element differed by 0.01 e in the median, and by about 0.3 e at most, in perchlorates, where our DFT code's match a calculation with all the electrons."}, "notes": ["Sites are numbered by element in the order of the structure's list, and are given only where an element's atoms differ by 0.05 e or more.", "A Bader charge is not an oxidation state: in a salt it's usually smaller, and in an alloy it also counts how the atoms share the space.", "Our own script averages the atoms' charges, and gives any maximum of the density on a bond between two like atoms of a non-metal or metalloid to those atoms.", "Electrons between the atoms, as in an electride, count as an atom's unless the density has a maximum there.", "The values leave out spin–orbit coupling."], "values": {"mean_charges_e": {"Mg": 1.58, "Rh": -1.76, "Sn": -0.69}, "charges_of_unlike_sites_e": {"Rh1": -1.82, "Rh2": -1.87, "Rh3": -1.62}, "mean_basin_volumes_Å3": {"Mg": 5.3, "Rh": 26.0, "Sn": 25.6}}, "structure": {"cell": {"a": 4.397, "b": 6.547, "c": 13.002}, "sites": [["Mg", "4g", 0, 0.2145, 0], ["Mg", "8l", 0, 0.2702, 0.3237], ["Rh", "2b", 0, 0.5, 0.5], ["Rh", "4i", 0, 0, 0.1715], ["Rh", "4j", 0.5, 0, 0.3506], ["Sn", "2c", 0.5, 0.5, 0]], "relaxed_in": "r²SCAN", "starting_structure": "a calculated one from the Alexandria database"}, "ground_state": {"method": "r²SCAN", "program": "our DFT code", "energy_above_hull_meV_per_atom": 68, "magnetic_order": "none"}, "run_times": {"this_property": ["Our DFT code, r²SCAN single point with Bader charges (12 atoms, 480 k-points): 31 s on 4 vCPUs (AMD EPYC)."]}}